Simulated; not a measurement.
{"formula": "Ca2IrGe2", "space_group": "C2/m", "property": "Bader charges", "method": {"name": "r²SCAN, with Bader's analysis of the density", "program": "our DFT code", "known_error": "In our tests on over 100 crystals, our DFT code's and VASP's mean charges of an element differed by 0.01 e in the median, and by about 0.3 e at most, in perchlorates, where our DFT code's match a calculation with all the electrons."}, "notes": ["Sites are numbered by element in the order of the structure's list, and are given only where an element's atoms differ by 0.05 e or more.", "A Bader charge is not an oxidation state: in a salt it's usually smaller, and in an alloy it also counts how the atoms share the space.", "Our own script averages the atoms' charges, and gives any maximum of the density on a bond between two like atoms of a non-metal or metalloid to those atoms.", "Electrons between the atoms, as in an electride, count as an atom's unless the density has a maximum there.", "The values leave out spin–orbit coupling."], "values": {"mean_charges_e": {"Ca": 1.36, "Ir": -1.31, "Ge": -0.71}, "charges_of_unlike_sites_e": {"Ge1": -0.19, "Ge2": -1.22}, "mean_basin_volumes_Å3": {"Ca": 14.2, "Ir": 26.6, "Ge": 26.0}}, "structure": {"cell": {"a": 10.996, "b": 4.326, "c": 10.36, "beta": 119.57}, "sites": [["Ca", "4i", 0.0053, 0, 0.1761], ["Ca", "4i", 0.1838, 0, 0.6091], ["Ir", "4i", 0.2757, 0, 0.1288], ["Ge", "4i", 0.3481, 0, 0.937], ["Ge", "4i", 0.4935, 0, 0.6226]], "relaxed_in": "r²SCAN", "starting_structure": "a calculated one from the Open Quantum Materials Database"}, "ground_state": {"method": "r²SCAN", "program": "our DFT code", "energy_above_hull_meV_per_atom": 0, "magnetic_order": "none"}, "run_times": {"this_property": ["Our DFT code, r²SCAN single point with Bader charges (10 atoms, 480 k-points): 16 s on 16 vCPUs (AMD EPYC)."]}}